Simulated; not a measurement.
{"formula": "Au5Zn5Ga2", "space_group": "P-1", "property": "Mössbauer parameters", "of": {"nucleus": "197Au"}, "method": {"name": "r²SCAN", "program": "dft", "known_error": "Those of linear gold(I) were 11 to 38% too small, and those of square-planar gold(III) up to 1.9 mm/s off, most of all where the measured one is near zero."}, "notes": ["Spin–orbit coupling is left out, which can move the gradients at and beside Au. In our tests it moved some heavy elements' by next to nothing, and Bi's in Bi₂Se₃ by over half.", "Where the asymmetry is near 1, the signs and Vzz's axis say little.", "The line was fitted to shifts from −1.47 to +2.45 mm/s, so one outside that range may be further off."], "structure": {"cell": {"a": 4.023, "b": 4.454, "c": 12.649, "alpha": 89.36, "beta": 97.45, "gamma": 115.11}, "sites": [["Au", "1a", 0, 0, 0], ["Au", "2i", 0.1367, 0.3562, 0.4253], ["Au", "2i", 0.4412, 0.8096, 0.1644], ["Zn", "1f", 0.5, 0, 0.5], ["Zn", "2i", 0.2278, 0.2802, 0.6487], ["Zn", "2i", 0.2832, 0.5945, 0.9209], ["Ga", "2i", 0.1517, 0.2057, 0.2278]], "relaxed_in": "r²SCAN", "starting_structure": "a calculated one from the Alexandria database"}, "values": {"sites": {"Au1": {"isomer_shift_mm_per_s": null, "quadrupole_splitting_mm_per_s": 1.52, "Vzz_1e21_V_per_m2": 13.1, "asymmetry": 0.75, "Vzz_axis": "at 78° to its shortest bond (to Zn)"}, "Au2": {"isomer_shift_mm_per_s": null, "quadrupole_splitting_mm_per_s": -1.13, "Vzz_1e21_V_per_m2": -9.96, "asymmetry": 0.66, "Vzz_axis": "at 36° to its shortest bond (to Ga)"}, "Au3": {"isomer_shift_mm_per_s": null, "quadrupole_splitting_mm_per_s": 1.63, "Vzz_1e21_V_per_m2": 13.8, "asymmetry": 0.86, "Vzz_axis": "at 82° to its shortest bond (to Ga)"}}}, "ground_state": {"method": "r²SCAN", "program": "dft", "energy_above_hull_meV_per_atom": 71, "magnetic_order": "none"}, "notes_on_the_results": {"notes": ["The parameters are for atoms at rest. Velocities are for the γ ray of 77.3 keV. The splitting has the sign of eQVzz, for the ground level's tabulated quadrupole moment Q of +547 mb (Stone, IAEA, INDC(NDS)-0833, 2021). A site's number counts its element's sites in the structure's order.", "At Au1 the isomer shift comes out as +2.56 mm/s.", "At Au2 the isomer shift comes out as +3.47 mm/s.", "At Au3 the isomer shift comes out as +3.52 mm/s.", "By Löwdin's projections in the DFT code, Au1's d orbitals hold 9.75 electrons, and dxy + dx²−y² − (dxz + dyz)/2 − dz² is +0.01, with z along the axis of Vzz; Au2's d orbitals hold 9.74 electrons, and dxy + dx²−y² − (dxz + dyz)/2 − dz² is +0.03, with z along the axis of Vzz; Au3's d orbitals hold 9.68 electrons, and dxy + dx²−y² − (dxz + dyz)/2 − dz² is −0.04, with z along the axis of Vzz. These counts move charge from anions to cations, so they compare only between sites with like neighbours, and to about 0.03 electron. A positive imbalance makes Vzz more positive, but uneven p orbitals, which aren't counted, often outweigh it.", "The isomer shift is against a source in Pt, from the density at the nucleus by a straight line that is fitted to the measured shifts of 12 sites. It misses those by nearly a fifth of their range, so the shift isn't given as a value."]}, "run_times": {"this_property": ["r²SCAN single point with electric field gradients (12 atoms, 1,008 k-points): 54 s on 16 vCPUs (Intel Xeon).", "r²SCAN single point with electric field gradients on a coarser k-mesh as a check (12 atoms, 462 k-points): 2.6 min on 4 vCPUs (Intel Xeon).", "r²SCAN single point (12 atoms, 462 k-points): 22 s on 16 vCPUs (AMD EPYC).", "Together these used 31 vCPU-minutes."]}}